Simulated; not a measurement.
{"formula": "Ba2Nd2Co4O11", "space_group": "P2/m", "property": "band gap", "method": {"name": "HSE06, without phonons or spin–orbit coupling", "program": "our DFT code", "known_error": "In our tests HSE06 left no gap in two magnets that are measured to have one of about 1 eV or more."}, "notes": ["The calculation keeps the crystal's symmetry, so it could miss a gap that needs orbitals or charges to order, or atoms to pair.", "The remaining notes are on the crystal's structure and ground state.", "A real form can lie above another if it is made at high pressure or temperature. DFT can also misrank two forms, as r²SCAN puts rutile above anatase, and hcp Co above bcc.", "Nd is calculated as trivalent, with its 4f electrons held in the core, so their moment and levels are left out. Its PAW file is pslibrary's, regenerated with an added f projector that was set by agreement with VASP.", "r²SCAN+U can choose the wrong magnetic order, or give one to a crystal that really has none.", "With a U, an order of the d orbitals can distort a crystal far more than it really does."], "caution": "Some of these results are doubtful; see the notes after them.", "values": {"band_gap_eV": 0.0, "sizes_of_the_largest_moments_within_atomic_spheres_μB": {"Co": 2.76, "O": 0.15}}, "structure": {"cell": {"a": 7.672, "b": 3.935, "c": 7.871, "beta": 90.18}, "sites": [["Ba", "2m", 0.0002, 0, 0.7511], ["Nd", "2m", 0.4982, 0, 0.7699], ["Co", "2n", 0.2513, 0.5, 0.001], ["Co", "2n", 0.2535, 0.5, 0.4991], ["O", "1b", 0, 0.5, 0], ["O", "1e", 0.5, 0.5, 0], ["O", "1f", 0, 0.5, 0.5], ["O", "2m", 0.2691, 0, 0.9998], ["O", "2m", 0.3021, 0, 0.5011], ["O", "2n", 0.2937, 0.5, 0.7278], ["O", "2n", 0.2989, 0.5, 0.2731]], "relaxed_in": "r²SCAN+U (U = 2.3 eV on Co)", "starting_structure": "a measured one from the Crystallography Open Database"}, "ground_state": {"method": "r²SCAN+U", "program": "our DFT code", "energy_above_hull_meV_per_atom": 17, "band_gap_eV": 0.0, "magnetic_order_without_4f_moments": "antiferromagnetic"}, "notes_on_the_results": {"notes": ["HSE06's state is the lower of two that were found with the d or f orbitals filled differently, by 23 meV per atom.", "The remaining notes are on the crystal's structure and ground state.", "The crystal's structure is within 0.1 Å of space group Pmmm.", "The crystal's relaxation began in space group Pmmm with 19 atoms in the primitive cell, and didn't keep that symmetry.", "Another structure of this formula, one from the Materials Project in space group I4/mmm, lies 9 meV per atom below the crystal.", "The crystal comes out as a metal with its U, which suits insulators: a U favours moments, and an order of charges or orbitals that would open a gap can be missed."]}, "run_times": {"this_property": ["Our DFT code, HSE06 single point with band energies, 2 runs (38 atoms, 32 k-points, bands at 10 k-points, spin-polarised): 1.9 to 3.5 h each on 32 vCPUs (AMD EPYC).", "Our DFT code, PBEsol+U single point, 2 runs (38 atoms, 6 k-points, spin-polarised): 79 s to 11 min each on 4 vCPUs (AMD EPYC).", "Our DFT code, PBEsol+U search for the lowest filling of the orbitals (38 atoms, 6 k-points, spin-polarised, light settings): 14 min on 4 vCPUs (AMD EPYC).", "Together these used 174 vCPU-hours."]}}